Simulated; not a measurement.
{"formula": "PdAu6Al2", "space_group": "C2/m", "property": "Bader charges", "method": {"name": "r²SCAN, with Bader's analysis of the density", "program": "our DFT code", "known_error": "In our tests on over 100 crystals, our DFT code's and VASP's mean charges of an element differed by 0.01 e in the median, and by about 0.3 e at most, in perchlorates, where our DFT code's match a calculation with all the electrons."}, "notes": ["Sites are numbered by element in the order of the structure's list, and are given only where an element's atoms differ by 0.05 e or more.", "A Bader charge is not an oxidation state: in a salt it's usually smaller, and in an alloy it also counts how the atoms share the space.", "Our own script averages the atoms' charges, and gives any maximum of the density on a bond between two like atoms of a non-metal or metalloid to those atoms.", "Electrons between the atoms, as in an electride, count as an atom's unless the density has a maximum there.", "The values leave out spin–orbit coupling."], "values": {"mean_charges_e": {"Pd": -0.52, "Au": -0.53, "Al": 1.84}, "charges_of_unlike_sites_e": {"Au1": -0.72, "Au2": -0.56, "Au3": -0.3}, "mean_basin_volumes_Å3": {"Pd": 17.0, "Au": 19.6, "Al": 7.2}}, "structure": {"cell": {"a": 12.595, "b": 3.754, "c": 6.568, "beta": 106.58}, "sites": [["Pd", "2a", 0, 0, 0], ["Au", "4i", 0.0997, 0, 0.6582], ["Au", "4i", 0.2073, 0, 0.3357], ["Au", "4i", 0.3344, 0, 0.0034], ["Al", "4i", 0.4477, 0, 0.6925]], "relaxed_in": "r²SCAN", "starting_structure": "a calculated one from the Alexandria database"}, "ground_state": {"method": "r²SCAN", "program": "our DFT code", "energy_above_hull_meV_per_atom": 49, "magnetic_order": "none"}, "notes_on_the_results": {"notes": ["The remaining notes are on the crystal's structure and ground state.", "Another structure of this formula, one from Alexandria in space group Fmmm, lies 11 meV per atom below the crystal."]}, "run_times": {"this_property": ["Our DFT code, r²SCAN single point with Bader charges (9 atoms, 640 k-points): 23 s on 16 vCPUs (Intel Xeon)."]}}